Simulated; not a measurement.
{"formula": "Pd2AgZn9", "space_group": "P4/mmm", "property": "optical response and colour of a metal", "method": {"name": "r²SCAN", "program": "dft", "known_error": "In our tests on 21 metals, its reflectance near 633 nm missed the measured one by 4 percentage points in the median, but by 19 to 28 in copper, TiN and AuAl₂, and in an earlier test by 38 in VN."}, "notes": ["The spectrum is that of independent particles, without local fields or spin–orbit coupling. The free electrons' damping isn't calculated, but taken as 0.1 eV. The transitions between bands are smeared by 0.1 eV, and their lifetimes, which would smooth peaks and dips, are left out.", "A reflectance is a flat surface's at normal incidence, and the colour is that of its mirror reflection in daylight. They and ε are means over polarisations. The film is free-standing and has that mean ε, and the sunlight is AM1.5G. The sphere is far smaller than the wavelength, and a value for a range is a mean over photon energy.", "The lowest plasmon is taken as the first energy at which ε₁ rises through zero with an ε₂ under 2, or under 5 if that zero is sharp. The strongest peak of energy loss can lie far higher. Over 8 eV ε₁ often grazes zero, so the plasmon can be many eV wide, and another zero could have counted. Its energy hasn't been tested against measurement."], "structure": {"cell": {"a": 3.878, "c": 11.299}, "sites": [["Pd", "2g", 0, 0, 0.3365], ["Ag", "1a", 0, 0, 0], ["Zn", "1c", 0.5, 0.5, 0], ["Zn", "2e", 0, 0.5, 0.5], ["Zn", "2h", 0.5, 0.5, 0.336], ["Zn", "4i", 0, 0.5, 0.1726]], "relaxed_in": "r²SCAN", "starting_structure": "a calculated one from the Alexandria database"}, "values": {"unscreened_plasma_energy_of_free_electrons_eV": 8.23, "least_unscreened_plasma_energy_over_polarisations_eV": 8.03, "polarisation_of_plasmon_and_onset": "none, as they are those of the mean ε", "lowest_plasmon_eV": 12.73, "interband_onset_eV": null, "reflectance_percent": {"450 nm": 65, "550 nm": 69, "633 nm": 72, "650 nm": 72}, "permittivity_at_633_nm": {"ε1": -14, "ε2": 15}, "interband_ε2": {"0.5 eV": 56, "0.75 eV": 23, "1 eV": 9.8, "1.25 eV": 6.4, "1.5 eV": 10, "2 eV": 14, "3 eV": 8.6, "5 eV": 5.4}, "plasmonic_quality_−ε1/ε2_at_633_nm": 0.96, "colour_CIELAB": {"L*": 87, "a*": 0, "b*": 4, "C*": 4}, "sunlight_absorbed_by_an_opaque_piece_percent": 21, "daylight_through_a_10_nm_film_percent": 27, "width_of_hyperbolic_range_eV": 0.0, "absorption_of_a_small_sphere_in_water_um2_per_um3": {"400 to 700 nm": 18, "700 to 1350 nm": 2.6}, "mean_interband_ε2_from_800_to_2500_nm": 17}, "ground_state": {"method": "r²SCAN", "program": "dft", "energy_above_hull_meV_per_atom": 33, "magnetic_order": "none"}, "notes_on_the_results": {"notes": ["The free electrons' plasma energy is 8.23 eV (8.3 across c and 8.0 along c). With the transitions between bands, the lowest plasmon lies at 12.73 eV, where the mean ε₁ rises through zero and ε₂, with the free electrons' part, is 1.3.", "Up to 8 eV, the mean ε₂ of the transitions between bands has a local peak of 14 at 1.8 eV. It is already over 1 at 0.3 eV, the lowest energy that is looked at, so no onset is given. A clear window, in which it stays under 1 just above the plasmon, is looked for only where the plasmon lies under 5 eV.", "The absorption of a small sphere of it in water has no strong, clear peak between 0.5 and 5 eV, but rises to 98 μm² per μm³ by 5 eV. The sphere's plasmon needs ε₁ near −3.5 and a small ε₂."]}, "run_times": {"this_property": ["r²SCAN single point with independent-particle optics (12 atoms, 384 k-points, 192-point k-mesh for the optics, 147 bands, k·p interpolation between the k-points): 84 s on 4 vCPUs (AMD EPYC)."]}}